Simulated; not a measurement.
{"material": "amorphous SiO₂/largely crystalline HfO₂ with an oxide layer of 50% Al and 50% Ca", "family": "dipole layers between amorphous silica and largely crystalline hafnia", "design": {"dopant": "Ca", "codopant": "Al", "share": 50}, "added_cations_1e14_per_cm2": {"Al": 3.63, "Ca": 3.63}, "method": "Learned potentials made this structure. NEP89 quenched the two films, and PET-MAD relaxed them, and then, with every mass set to 25 u, melted the middle of the stack at 5000 K, held it at 3200 K for 4.5 ps, cooled it to 1400 K in 9 ps and then to 100 K, and relaxed it. r²SCAN at 500 eV (PAW, Γ point, dipole correction) then relaxed it for up to 12 steps, towards 0.12 eV/Å. Atoms tagged 0 stayed where the potentials put them, and those tagged 2 moved as one body. The undoped stacks' and crystalline oxides' values were calculated beforehand in the DFT code, with the same PAW files. A threshold shift is the vacuum step of a blank, which is the same stack with a layer of HfO₂, less this stack's.", "check_against_measurements": "This method missed its check: for six elements, differences between mean shifts were 0.32 V off, where 0.25 was allowed and predicting no change gives 0.44. That supports a large change's direction, and not its size. The other quantities are unchecked. Measured with Al alone, in other stacks: +40 mV for each 10¹⁴/cm² (Suarez-Segovia et al., IEEE Electron Device Letters), and +0.12 V for 0.56 nm of its oxide (Zheng et al., IEEE Transactions on Electron Devices, 2022). No measured shift was compared for Ca.", "limits": "There is no silicon channel, gate metal or fixed charge, and the layer was put at the interface by hand. The potentials have no explicit long-range electrostatics. PET-MAD's energies favour large dipoles more than r²SCAN's do, so it probably exaggerates differences between layers. The slab's free faces can set its gap. The melt's height is fixed by an assumed volume for each oxide, which the added thickness mostly repeats.", "note": "This is one small glass. Its step scatters from glass to glass by 0.6 to 1.2 V, depending on the layer, so only the mean of many is a prediction. A state's shares are as the DFT code divides it among the atoms, and another division would give other shares.", "zero_of_the_shifts": "The blank only adds HfO₂ to HfO₂, which should shift nothing, yet its vacuum step lies 0.26 ± 0.05 V from that of the stack with no layer, for an unknown cause. So the zero of these shifts is unsure by about that much, and those from the blank were mostly more negative than the measured ones.", "threshold_shift_of_all_cells_V": {"mean": -0.407, "standard_error": 0.08, "cells": 128, "mean_from_the_stack_with_no_layer": -0.143}, "r2SCAN": {"vacuum_step_hafnia_less_silica_eV": -1.215, "slab_gap_eV": 4.142, "highest_filled_state_shares": {"O": 0.95, "Si": 0.0, "Hf": 0.02, "Ca": 0.01, "Al": 0.02}, "lowest_empty_state_shares": {"O": 0.39, "Si": 0.0, "Hf": 0.6, "Ca": 0.0, "Al": 0.0}, "threshold_shift_V": 0.188, "largest_force_left_eV_per_angstrom": 0.041, "dopants": {"Al": {"effective_coordination_number": 4.19, "oxygen_bond_angstrom": 1.79, "share_of_its_oxygens_on_Si": 0.06, "share_of_its_oxygens_on_Hf": 0.94}, "Ca": {"effective_coordination_number": 5.47, "oxygen_bond_angstrom": 2.379, "share_of_its_oxygens_on_Si": 0.39, "share_of_its_oxygens_on_Hf": 0.61}}, "Si_O_Si_bridges": 46, "oxygens_on_one_Si": 5, "O_O_bonds": 0}, "structure_from_the_learned_potentials": {"cell_angstrom": [10.5, 10.5, 28.0], "elements": "O Si O Si O O O O O O Si O Si O O O O Si O Si O O O Si O O Si O O O O Si Si Si O O Si O Si O O O O O O O Si Si Si O Si O Si Si O Si O O O O Si O Si Si O O O O O O Si O O Hf O O O O O O O Hf O O Hf O O Hf Hf Hf Hf O O O O O Hf O O O O O Hf O Hf Hf Hf O Hf O Hf Hf O O O Hf O Hf Hf O O O O Hf O O O O O O Hf O O Hf O O Hf O O Hf Hf O O O Ca O O Al Ca O Al O O Ca O Al Ca O Al O O O", "tags": "100011000101101101011011100110011111000111001110001001111000010000000100112112122211122211122211212112212121122112112112212212222112221121122211111111111111111111", "positions_angstrom": [[2.842, 4.9, 11.255], [8.499, 0.38, 6.224], [6.005, 5.307, 7.817], [9.253, 5.872, 6.759], [7.189, 1.915, 11.95], [6.865, 4.097, 9.837], [2.183, 1.842, 8.005], [8.112, 10.235, 7.668], [0.698, 2.908, 6.085], [5.057, 8.756, 11.707], [9.8, 2.844, 6.932], [8.735, 5.592, 10.269], [1.013, 2.025, 9.134], [5.594, 0.103, 7.198], [0.574, 4.895, 12.293], [9.258, 0.803, 10.764], [1.512, 9.627, 7.674], [6.398, 8.629, 10.817], [10.091, 1.973, 8.268], [9.752, 6.567, 9.518], [4.334, 3.853, 9.498], [7.318, 10.379, 5.212], [6.845, 1.009, 9.544], [4.365, 4.5, 10.982], [7.206, 7.251, 10.948], [7.854, 5.862, 5.927], [1.434, 7.113, 5.91], [0.623, 9.568, 11.836], [2.334, 8.408, 9.72], [1.994, 0.681, 5.645], [9.397, 4.352, 7.298], [1.129, 8.313, 10.862], [0.177, 0.621, 11.552], [1.281, 4.744, 10.807], [5.395, 5.743, 11.062], [1.723, 6.043, 14.505], [5.011, 2.874, 6.01], [5.503, 6.865, 5.709], [4.252, 7.87, 5.717], [6.24, 9.055, 9.252], [1.622, 7.287, 12.028], [1.208, 0.95, 10.329], [9.069, 6.907, 8.023], [4.816, 9.271, 5.001], [10.165, 7.999, 10.179], [4.999, 3.492, 12.144], [6.582, 3.266, 12.546], [2.5, 8.381, 8.066], [2.096, 2.129, 6.401], [8.59, 2.023, 6.202], [0.894, 6.338, 13.157], [5.71, 4.23, 5.428], [5.738, 3.947, 8.693], [7.136, 5.548, 10.772], [9.788, 5.656, 17.36], [7.674, 0.787, 10.923], [0.705, 5.808, 9.717], [1.685, 7.072, 7.53], [0.053, 6.23, 5.792], [9.991, 10.393, 5.918], [1.025, 9.971, 6.144], [4.082, 7.25, 14.21], [6.66, 10.376, 8.38], [6.28, 5.552, 6.216], [3.852, 8.416, 7.184], [5.303, 1.534, 5.128], [3.381, 3.003, 5.975], [5.571, 2.79, 7.554], [1.128, 8.597, 5.315], [1.074, 3.371, 10.017], [5.718, 0.02, 5.575], [2.946, 6.941, 5.224], [1.068, 0.11, 19.409], [8.281, 9.719, 16.997], [6.308, 9.171, 21.179], [2.578, 4.917, 17.332], [1.256, 7.711, 18.802], [6.305, 3.924, 21.18], [10.477, 1.308, 12.995], [8.058, 3.598, 22.991], [8.058, 8.85, 22.992], [4.556, 5.039, 21.474], [8.439, 0.412, 15.016], [9.903, 0.5, 17.068], [7.924, 4.583, 17.462], [9.806, 9.172, 21.176], [1.064, 1.156, 22.939], [8.056, 10.287, 21.466], [10.33, 1.355, 15.092], [2.827, 1.027, 18.829], [10.006, 1.362, 18.86], [9.81, 1.198, 20.984], [4.558, 1.156, 22.938], [2.804, 3.926, 21.181], [6.658, 2.885, 17.478], [6.828, 7.748, 13.973], [4.558, 10.286, 21.466], [4.655, 10.388, 19.326], [1.055, 3.596, 22.999], [4.348, 2.42, 18.772], [1.703, 0.875, 15.16], [6.307, 6.449, 20.989], [2.806, 7.702, 22.57], [4.819, 7.615, 19.034], [2.806, 2.449, 22.566], [5.111, 8.732, 13.683], [9.807, 2.452, 22.567], [4.222, 2.28, 16.073], [0.662, 4.115, 17.511], [1.052, 8.849, 22.993], [1.057, 5.037, 21.473], [9.972, 6.945, 18.929], [8.87, 8.361, 15.674], [2.809, 1.202, 20.978], [9.379, 3.225, 18.309], [4.55, 3.939, 17.243], [4.553, 3.596, 22.994], [4.772, 8.923, 17.558], [2.816, 6.474, 18.766], [9.81, 3.921, 21.18], [8.05, 1.159, 22.936], [7.847, 5.564, 19.275], [1.063, 6.409, 22.942], [1.056, 10.288, 21.465], [7.738, 5.554, 15.571], [2.811, 6.452, 20.986], [2.805, 9.177, 21.184], [9.806, 6.448, 20.989], [8.059, 6.408, 22.944], [1.024, 5.182, 19.335], [6.157, 1.355, 18.83], [6.305, 1.199, 20.98], [4.558, 8.846, 22.992], [6.308, 7.7, 22.571], [10.277, 3.286, 15.655], [6.061, 5.398, 17.545], [9.807, 7.704, 22.568], [3.399, 7.424, 16.911], [8.78, 8.407, 18.425], [6.305, 2.451, 22.564], [8.059, 5.038, 21.471], [4.557, 6.406, 22.948], [6.394, 8.177, 16.633], [4.469, 5.135, 19.378], [5.733, 5.504, 13.984], [6.317, 0.077, 17.278], [6.767, 3.28, 14.127], [3.354, 0.797, 15.65], [8.947, 8.84, 13.436], [9.894, 6.806, 13.489], [5.979, 6.199, 19.157], [7.395, 4.704, 12.243], [3.289, 10.381, 17.202], [6.346, 1.498, 15.381], [7.38, 9.789, 11.556], [7.507, 7.298, 15.587], [9.149, 4.667, 13.988], [8.096, 0.55, 19.176], [3.187, 6.324, 15.469], [4.33, 4.976, 15.521], [1.379, 2.359, 18.23], [4.612, 10.361, 14.731]]}, "structure_after_r2SCAN": {"cell_angstrom": [10.5, 10.5, 28.0], "elements": "O Si O Si O O O O O O Si O Si O O O O Si O Si O O O Si O O Si O O O O Si Si Si O O Si O Si O O O O O O O Si Si Si O Si O Si Si O Si O O O O Si O Si Si O O O O O O Si O O Hf O O O O O O O Hf O O Hf O O Hf Hf Hf Hf O O O O O Hf O O O O O Hf O Hf Hf Hf O Hf O Hf Hf O O O Hf O Hf Hf O O O O Hf O O O O O O Hf O O Hf O O Hf O O Hf Hf O O O Ca O O Al Ca O Al O O Ca O Al Ca O Al O O O", "tags": "100011000101101101011011100110011111000111001110001001111000010000000100112112122211122211122211212112212121122112112112212212222112221121122211111111111111111111", "positions_angstrom": [[2.831, 4.919, 11.227], [8.499, 0.38, 6.224], [6.005, 5.307, 7.817], [9.253, 5.872, 6.759], [7.186, 1.875, 11.926], [6.885, 4.071, 9.807], [2.183, 1.842, 8.005], [8.112, 10.235, 7.668], [0.698, 2.908, 6.085], [4.927, 8.632, 11.499], [9.8, 2.844, 6.932], [8.762, 5.565, 10.268], [1.009, 2.029, 9.114], [5.594, 0.103, 7.198], [0.525, 4.89, 12.203], [9.178, 0.63, 10.659], [1.512, 9.627, 7.674], [6.332, 8.56, 10.72], [10.091, 1.973, 8.268], [9.751, 6.56, 9.505], [4.322, 3.864, 9.467], [7.318, 10.379, 5.212], [6.771, 1.005, 9.538], [4.342, 4.493, 10.954], [7.193, 7.216, 10.846], [7.854, 5.862, 5.927], [1.434, 7.113, 5.91], [0.625, 9.567, 11.803], [2.34, 8.415, 9.713], [1.994, 0.681, 5.645], [9.397, 4.352, 7.298], [1.116, 8.318, 10.828], [0.095, 0.577, 11.468], [1.279, 4.753, 10.753], [5.401, 5.707, 11.042], [1.507, 6.016, 14.434], [5.011, 2.874, 6.01], [5.503, 6.865, 5.709], [4.252, 7.87, 5.717], [6.251, 9.015, 9.169], [1.593, 7.276, 11.979], [1.153, 0.946, 10.295], [9.069, 6.907, 8.023], [4.816, 9.271, 5.001], [10.159, 8.002, 10.143], [4.978, 3.45, 12.079], [6.557, 3.226, 12.497], [2.5, 8.381, 8.066], [2.096, 2.129, 6.401], [8.59, 2.023, 6.202], [0.773, 6.345, 13.049], [5.71, 4.23, 5.428], [5.738, 3.947, 8.693], [7.15, 5.514, 10.736], [9.596, 5.578, 17.097], [7.606, 0.726, 10.898], [0.715, 5.815, 9.66], [1.685, 7.072, 7.53], [0.053, 6.23, 5.792], [9.991, 10.393, 5.918], [1.025, 9.971, 6.144], [3.93, 7.141, 14.017], [6.66, 10.376, 8.38], [6.28, 5.552, 6.216], [3.852, 8.416, 7.184], [5.303, 1.534, 5.128], [3.381, 3.003, 5.975], [5.571, 2.79, 7.554], [1.128, 8.597, 5.315], [1.097, 3.377, 9.976], [5.718, 0.02, 5.575], [2.946, 6.941, 5.224], [0.864, 0.029, 19.144], [8.088, 9.65, 16.804], [6.097, 9.072, 20.907], [2.402, 4.839, 17.082], [1.056, 7.617, 18.549], [6.094, 3.825, 20.909], [10.303, 1.323, 12.855], [7.847, 3.499, 22.72], [7.847, 8.751, 22.72], [4.345, 4.94, 21.202], [8.252, 0.318, 14.802], [9.715, 0.413, 16.849], [7.731, 4.493, 17.203], [9.596, 9.074, 20.904], [0.853, 1.057, 22.667], [7.845, 10.188, 21.194], [10.136, 1.29, 14.924], [2.615, 0.931, 18.554], [9.816, 1.304, 18.616], [9.599, 1.099, 20.713], [4.347, 1.057, 22.666], [2.593, 3.826, 20.909], [6.462, 2.789, 17.239], [6.67, 7.719, 13.778], [4.347, 10.187, 21.195], [4.444, 10.29, 19.063], [0.844, 3.497, 22.727], [4.136, 2.319, 18.507], [1.494, 0.78, 14.96], [6.096, 6.35, 20.718], [2.595, 7.603, 22.299], [4.634, 7.525, 18.8], [2.595, 2.35, 22.294], [4.926, 8.634, 13.469], [9.596, 2.353, 22.295], [4.031, 2.175, 15.817], [0.482, 4.046, 17.256], [0.841, 8.75, 22.721], [0.846, 4.938, 21.202], [9.774, 6.856, 18.667], [8.722, 8.286, 15.507], [2.598, 1.103, 20.707], [9.191, 3.154, 18.053], [4.367, 3.837, 16.99], [4.342, 3.497, 22.723], [4.581, 8.835, 17.331], [2.615, 6.388, 18.518], [9.599, 3.822, 20.908], [7.839, 1.06, 22.664], [7.643, 5.457, 19.013], [0.852, 6.31, 22.671], [0.845, 10.19, 21.194], [7.575, 5.52, 15.346], [2.6, 6.353, 20.715], [2.594, 9.078, 20.912], [9.595, 6.349, 20.717], [7.848, 6.309, 22.673], [0.826, 5.09, 19.073], [5.945, 1.264, 18.57], [6.094, 1.1, 20.708], [4.347, 8.747, 22.72], [6.097, 7.601, 22.299], [10.116, 3.228, 15.44], [5.868, 5.304, 17.279], [9.596, 7.605, 22.296], [3.221, 7.342, 16.691], [8.559, 8.315, 18.225], [6.094, 2.352, 22.292], [7.848, 4.939, 21.2], [4.346, 6.307, 22.677], [6.204, 8.084, 16.416], [4.274, 5.035, 19.107], [5.623, 5.452, 13.847], [6.106, -0.01, 17.026], [6.697, 3.228, 14.077], [3.158, 0.704, 15.398], [8.784, 8.824, 13.306], [9.763, 6.813, 13.288], [5.777, 6.102, 18.887], [7.377, 4.656, 12.197], [3.095, 10.284, 16.938], [6.145, 1.373, 15.138], [7.221, 9.751, 11.528], [7.35, 7.253, 15.384], [9.101, 4.662, 13.852], [7.897, 0.465, 18.893], [3.028, 6.226, 15.284], [4.14, 4.858, 15.271], [1.184, 2.273, 17.949], [4.405, 10.274, 14.467]]}, "run_times": ["melt and quench of 2 cells with the learned potential PET-MAD, 64 runs (162 atoms): 1,917 to 4,628 s each on 4 vCPUs (AMD EPYC, Intel Xeon).", "r²SCAN relaxation, 128 runs (162 atoms): 103 to 1,247 s each on 16 vCPUs (AMD EPYC, Intel Xeon).", "HSE06 single point, 4 runs (162 atoms): 404 to 486 s each on 16 vCPUs (AMD EPYC)."]}